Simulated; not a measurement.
{"formula": "PuAuAs2", "space_group": "P4/nmm", "property": "Mössbauer parameters", "of": {"nucleus": "197Au"}, "method": {"name": "r²SCAN", "program": "dft", "known_error": "Those of linear gold(I) were 11 to 38% too small, and those of square-planar gold(III) up to 1.9 mm/s off, most of all where the measured one is near zero. These runs use the DFT code's usual PAW data, as the ground state did."}, "notes": ["The hyperfine field rests on the calculated magnetic order, leaves out its orbital and dipolar parts, which can be as large, and isn't given as a value. It has hardly been tested at this nucleus, and may be several times off.", "Spin–orbit coupling is left out, which can move the gradients at and beside Pu and Au. In our tests it moved some heavy elements' by next to nothing, and Bi's in Bi₂Se₃ by over half.", "The gradients are those of the magnetic state, whose order, uneven filling of the orbitals or slight distortion can give a site a gradient or an asymmetry that the structure's symmetry forbids.", "The remaining notes are on the crystal's structure and ground state.", "A partly filled 5f shell has several states in r²SCAN, and a calculation can end in one that is up to 0.1 eV per atom above the lowest, with another gap and another ranking of the magnetic orders. In our tests, r²SCAN's volumes for metals with moments on plutonium ran from 6% too small to 10% too large.", "The ground state's moments on plutonium are the spins alone, without the orbital moments that spin–orbit coupling brings. The real moments on plutonium, and their order, may be quite different, and in many such metals they vanish.", "DFT can miss strong correlation in the 5f bands of plutonium, so the real states at the Fermi level may be quite different.", "r²SCAN can give a metal moments that are too large, or that the real one lacks, and can choose the wrong order."], "structure": {"origin_choice": 2, "cell": {"a": 4.077, "c": 9.896}, "sites": [["Pu", "2c", 0.25, 0.25, 0.2704], ["Au", "2a", 0.75, 0.25, 0], ["As", "2b", 0.75, 0.25, 0.5], ["As", "2c", 0.25, 0.25, 0.8084]], "relaxed_in": "r²SCAN", "starting_structure": "a guess, made by putting other elements into another crystal's structure, and relaxing or resizing it with learned potentials"}, "values": {"sites": {"Au": {"isomer_shift_mm_per_s": null, "quadrupole_splitting_mm_per_s": 0.2, "Vzz_1e21_V_per_m2": 1.89, "asymmetry": 0, "Vzz_axis": "along c", "contact_hyperfine_field_T": null}}}, "ground_state": {"method": "r²SCAN", "program": "dft", "energy_above_hull_meV_per_atom": 0, "magnetic_order": "antiferromagnetic"}, "notes_on_the_results": {"notes": ["The parameters are for atoms at rest. Velocities are for the γ ray of 77.3 keV. The splitting has the sign of eQVzz, for the ground level's tabulated quadrupole moment Q of +547 mb (Stone, IAEA, INDC(NDS)-0833, 2021).", "At Au the isomer shift comes out as +0.04 mm/s.", "At Au the calculation gives a contact hyperfine field of zero.", "By Löwdin's projections in the DFT code, Au's d orbitals hold 9.66 electrons, and dxy + dx²−y² − (dxz + dyz)/2 − dz² is +0.04, with z along the axis of Vzz. These counts move charge from anions to cations, so they compare only between sites with like neighbours, and to about 0.03 electron. A positive imbalance makes Vzz more positive, but uneven p orbitals, which aren't counted, often outweigh it.", "The isomer shift is against a source in Pt, from the density at the nucleus by a straight line that is fitted to the measured shifts of 12 sites. It misses those by nearly a fifth of their range, so the shift isn't given as a value."]}, "run_times": {"this_property": ["r²SCAN single point with electric field gradients (16 atoms, 576 k-points, spin-polarised): 2.5 min on 16 vCPUs (Intel Xeon).", "r²SCAN single point with electric field gradients on a coarser k-mesh as a check (16 atoms, 288 k-points, spin-polarised): 7.8 min on 4 vCPUs (Intel Xeon).", "r²SCAN single point (16 atoms, 288 k-points, spin-polarised): 90 s on 16 vCPUs (Intel Xeon).", "Together these used 95 vCPU-minutes."]}}